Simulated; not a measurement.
{"formula": "K5NpF9", "space_group": "Cmc2_1", "property": "magnetic ground state among collinear orders", "method": {"name": "r²SCAN+U (U = 1 eV on Np)", "program": "dft", "known_error": "Our tests don't give its error for the magnetic order of a compound of Np or Pu, and it can choose the wrong order, or give one to a crystal that really has none."}, "notes": ["The moments are spins alone, and a site's is that within a sphere whose radius is about 0.4 of its atom's shortest bond.", "The values with spin–orbit coupling rest on a further run, with no atom moved and the spins started along c. All the others leave it out. A small change in an actinide's spin doesn't show that the coupling matters little.", "The moments on neptunium are the spins alone, without the orbital moment, which opposes the spin and is usually as large or larger. The real moments on neptunium, and their order, may be quite different, or they may vanish.", "This is the lowest state found from ten collinear starts.", "With spin–orbit coupling a gap in r²SCAN+U is usually too narrow, so it needn't be nearer the real one than the gap without."], "caution": "Some of these results are doubtful; see the notes after them.", "structure": {"cell": {"a": 7.831, "b": 12.66, "c": 10.398}, "sites": [["K", "4a", 0, 0.0796, 0], ["K", "8b", 0.2404, 0.1418, 0.3422], ["K", "8b", 0.2509, 0.3973, 0.1906], ["Np", "4a", 0, 0.3404, 0.541], ["F", "4a", 0, 0.0207, 0.2511], ["F", "4a", 0, 0.1528, 0.5143], ["F", "4a", 0, 0.2514, 0.7436], ["F", "4a", 0, 0.303, 0.331], ["F", "4a", 0, 0.4562, 0.7029], ["F", "8b", 0.18, 0.4678, 0.4708], ["F", "8b", 0.2296, 0.2208, 0.0662]], "relaxed_in": "r²SCAN+U (U = 1 eV on Np)", "starting_structure": "a guess, made by putting other elements into another crystal's structure, and relaxing or resizing it with learned potentials"}, "values": {"magnetic_order": "ferromagnetic", "kind_of_order_is_decided_in_this_method": false, "net_moment_μB_per_formula_unit": 3.0, "magnetisation_T": 0.14, "site_moments_μB": {"Np": 2.61}, "with_spin_orbit": {"sizes_of_spin_moments_μB": {"Np": 2.48}, "net_spin_moment_μB_per_formula_unit": 2.87}, "without_it_on_the_same_k_points": {"sizes_of_spin_moments_μB": {"Np": 2.61}, "net_spin_moment_μB_per_formula_unit": 3.0}}, "ground_state": {"method": "r²SCAN+U", "program": "dft", "energy_above_hull_meV_per_atom": 0}, "notes_on_the_results": {"notes": ["The lowest orders that were compared lie within 1 meV per magnetic atom of each other, so in this method the crystal would order only below about 10 K, if at all, unless other pairs of spins couple more strongly.", "The magnetic order is undecided, since the lowest states are too close to rank with confidence. One of them has opposed spins and no net moment, and the values are for another.", "The electrons with a U may settle in several states, and this is the lowest that a search found in this cell."]}}